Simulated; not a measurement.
{"formula": "Y2Co2Zn3", "space_group": "C2/m", "property": "altermagnetism and spin splitting", "method": {"name": "r²SCAN", "program": "dft", "known_error": "Its classing of a given order agreed with a second analysis for all 137 antiferromagnets in our tests, so it is as sure as the calculated order and structure."}, "notes": ["The remaining notes are on the crystal's structure and ground state.", "r²SCAN puts the magnetic metals Cr, Fe and Co too low in energy beside many of their compounds, so one that has been made can seem unstable, most of all where that element is among its competing phases.", "r²SCAN can give a metal moments that are too large, or that the real one lacks, and can choose the wrong order."], "values": {"is_altermagnet": false, "largest_spin_moment_within_a_sphere_μB": 1.4}, "structure": {"cell": {"a": 9.697, "b": 4.326, "c": 6.117, "beta": 107.71}, "sites": [["Y", "4i", 0.3814, 0, 0.6531], ["Co", "4i", 0.0861, 0, 0.6724], ["Zn", "2a", 0, 0, 0], ["Zn", "4i", 0.286, 0, 0.1179]], "relaxed_in": "r²SCAN", "starting_structure": "a calculated one from the Alexandria database"}, "ground_state": {"method": "r²SCAN", "program": "dft", "energy_above_hull_meV_per_atom": 122, "magnetic_order": "antiferromagnetic"}, "notes_on_the_results": {"notes": ["In the calculated order, spins are parallel out to 4.33 Å, and opposed in all of the Co–Co pairs at 4.79 Å and in all at 4.81 Å. The real crystal's pattern can be another.", "It isn't an altermagnet, since a translation takes one spin's atoms to the other's, which makes the two spins' bands the same at every k-point. None of the orders that were searched is one."]}}